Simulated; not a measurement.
{"formula": "La2Pd2Cu15", "space_group": "R-3m", "property": "Bader charges", "method": {"name": "r²SCAN, with Bader's analysis of the density", "program": "our DFT code", "known_error": "In our tests on over 100 crystals, our DFT code's and VASP's mean charges of an element differed by 0.01 e in the median, and by about 0.3 e at most, in perchlorates, where our DFT code's match a calculation with all the electrons."}, "notes": ["Sites are numbered by element in the order of the structure's list, and are given only where an element's atoms differ by 0.05 e or more.", "A Bader charge is not an oxidation state: in a salt it's usually smaller, and in an alloy it also counts how the atoms share the space.", "Our own script averages the atoms' charges, and gives any maximum of the density on a bond between two like atoms of a non-metal or metalloid to those atoms.", "Electrons between the atoms, as in an electride, count as an atom's unless the density has a maximum there."], "structure": {"cell": {"a": 8.697, "c": 12.461}, "sites": [["La", "6c", 0, 0, 0.3377], ["Pd", "6c", 0, 0, 0.105], ["Cu", "9d", 0.5, 0, 0.5], ["Cu", "18f", 0.2898, 0, 0], ["Cu", "18h", 0.1663, 0.8337, 0.4892]], "relaxed_in": "r²SCAN", "starting_structure": "a calculated one from the Alexandria database"}, "values": {"mean_charges_e": {"La": 1.55, "Pd": -0.43, "Cu": -0.15}, "charges_of_unlike_sites_e": {"Cu1": -0.08, "Cu2": -0.14, "Cu3": -0.19}, "mean_basin_volumes_Å3": {"La": 20.2, "Pd": 16.4, "Cu": 13.3}}, "ground_state": {"method": "r²SCAN", "program": "our DFT code", "energy_above_hull_meV_per_atom": 38, "magnetic_order": "none"}, "run_times": {"this_property": ["Our DFT code, r²SCAN single point with Bader charges (19 atoms, 400 k-points): 34 s on 16 vCPUs (Intel Xeon)."]}}